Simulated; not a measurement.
{"film": "amorphous In–Ga oxide (In:Ga = 2:1)", "defect": "one H in an oxygen vacancy", "method": "Plane-wave PAW DFT in VASP 6.6.1, with the potentials In_d, Ga_d_GW, Zn, O and H, at 450 eV, in a periodic amorphous cell of about 72 metal atoms, made self-consistent at the one k-point (¼, ¼, ¼). Each run begins with a rough one in PBEsol, which in a charged cell gives a BRMIX warning, as it starts from neutral atoms. Every run is a single point at a structure that r²SCAN relaxed in our DFT code, in a cell that a learned potential had quenched. A defect's structure is a minimum from a search about one site. It needn't be the lowest there, nor its charge the stable one. The cell has one defect for about 100 O, and a uniform background cancels any charge. Its O are matched to the perfect film's by the least movement, which also names any vacant site, and a distance from the defect is from the nearest of that site and its H. r²SCAN and LAK are meta-GGAs, and HSE06 is a screened hybrid. A quadrupole coupling, as NMR sees it, is C_Q = eQV_zz/h, where V_zz is the largest principal value in size of the electric field gradient at the nucleus, with the atoms at rest and no spin. η is that tensor's asymmetry, from 0 to 1, and near 1 the sign of C_Q means little. Q is 2.85783 for ²H, −25.58 for ¹⁷O, 772 for ¹¹⁵In, 107 for ⁷¹Ga and 122 for ⁶⁷Zn, in mb (Pyykkö, Mol. Phys. 116, 1328, 2018), the last good to 8%. The cores are frozen, so their polarisation is left out. The atoms described are any H, any hydroxyl's O, the nearest metal to any H on metal and, where electrons are trapped, the nearby metal or pair of metals whose spheres gain most s electrons in r²SCAN. Beside an H, those must also match the metals that hold the electrons in our DFT code. If that leaves no O or no metal, the most changed one is added, which is that within 4 Å whose 1s level the defect moves most, up or down. In, Ga and Zn count as bonded to O within 2.65, 2.35 and 2.5 Å, and to H within 2.45, 2.2 and 2.25, and H to O within 1.3.", "film's_making": "The film is modelled by 8 cubic, periodic and stoichiometric cells of 180 atoms, with no surface and no hydrogen of their own. A learned potential cooled each from a melt, at 10 K/ps from 1,900 to 700 K, at no pressure. r²SCAN relaxed the cells to zero pressure, though a cube keeps a shear stress of about 1 GPa, and aged them: it put a vacancy (neutral, and +2) or a proton at each O, or a hydride beside each metal atom, relaxed, undid that and relaxed again, and kept any form that was over 0.04 eV lower with no O–O or metal–metal bond. A wider search can still find lower ones. A sputtered or ALD film isn't made so, and its structure may differ.", "known_errors": "Against PySCF's r²SCAN with all electrons in 11 small molecules, the gradients at In, Ga and Zn were on average 10 to 12% too small with the usual potentials, and 2 to 4% with semicore ones, which free the next s and p shells. With either they were about 4% too small at O, and 3% too large at H. In four cells of amorphous InGaZnO₄, semicore potentials raised In's by 10%, Ga's by 9% and Zn's by 4%. No value here is corrected for that. In five defects' cells with the usual potentials, a cutoff of 600 eV or four k-points moved an element's in r²SCAN by under 1% on average. No larger cell was tried, and no second code has repeated a film.", "lab_check": "Against seven measured couplings of Zn, Ga and O in crystalline oxides and hydroxides, r²SCAN's median miss was 20%, which misses our bar of 15%, LAK's 20% and HSE06's 18%. r²SCAN's were 20 to 26% too small at three Ga, 43% at the one Zn, and up to 17% too large at three O. With semicore potentials, which we tried afterwards, its median miss was 18%. We found none at In or H, or in a film.", "series": "Quadrupole couplings: single H atoms in oxygen vacancies in amorphous In–Ga oxide (In:Ga = 2:1)", "cell": {"name": "cell 8, site 142", "atoms_with_no_defect": "In48 Ga24 O108", "side_Å": 13.11, "film's_density_g/cm³": 6.44}, "charge": "+1", "hydrogen_is": "H on metal", "metals_about_the_vacant_site_in_the_perfect_film": "In2Ga", "atoms_within_4_Å_of_the_defect_or_described_below,_by_their_numbers_in_this_cell,_xyz_in_Å": "the vacant site: 0.15 0.37 -0.13; H 179: 0.00 0.00 0.00; Ga 67: 0.96 -1.00 0.82; In 20: -1.92 -0.32 -0.77; O 93: -1.50 1.81 -0.91; In 39: 0.54 2.46 -1.58; O 165: 2.20 -1.40 -0.53; O 115: -0.90 -0.81 -2.52; O 103: 1.21 -0.34 2.50; O 82: -2.31 -0.41 1.54; O 92: 0.03 -2.58 1.14; O 95: 1.58 0.87 -2.61; O 144: 1.02 2.88 1.52; In 42: 1.15 -1.17 -2.71; O 138: -2.02 -2.49 -0.20; Ga 71: -1.76 -2.21 1.82; In 23: -1.12 3.29 0.99; O 149: 2.58 2.62 -0.83; Ga 66: 2.77 2.29 1.12; O 162: 3.74 0.73 0.64; O 83: 0.49 -3.27 -1.83; In 6: 0.77 1.74 3.37; O 106: -1.33 2.16 2.89; O 108: -0.17 4.24 -0.63", "nuclei": [{"nucleus": "²H of atom 179", "is": "an H on metal", "neighbours_(and_how_many_O_each_metal_has)": "Ga at 1.61 Å (3 O), In at 2.09 Å (5 O); nearest O at 2.52 and 2.66 Å", "C_Q_MHz": {"r²SCAN": 0.072, "LAK": 0.075, "HSE06": 0.073}, "η": {"r²SCAN": 0.23, "LAK": 0.23, "HSE06": 0.24}}, {"nucleus": "¹⁷O of atom 93", "is": "the most changed O within 4 Å", "neighbours_(and_how_many_O_each_metal_has)": "In at 2.16 Å (5 O), In at 2.18 Å (5 O), In at 2.24 Å (5 O), In at 2.44 Å (6 O)", "from_the_defect_Å": 2.33, "in_the_perfect_film": "In at 2.06 Å (5 O), In at 2.15 Å (6 O), In at 2.28 Å (6 O), In at 2.42 Å (6 O)", "moved_from_there_Å": 0.25, "in_the_perfect_film_in_r²SCAN": {"C_Q_MHz": 2.24, "η": 0.94}, "C_Q_MHz": {"r²SCAN": 2.58, "LAK": 2.42, "HSE06": 2.72}, "η": {"r²SCAN": 0.45, "LAK": 0.49, "HSE06": 0.43}}, {"nucleus": "⁷¹Ga of atom 67", "is": "the nearest metal to an H on metal", "neighbours": "O at 1.82, 1.86 and 1.88 Å; H at 1.61 Å; nearest metal Ga at 3.14 Å", "from_the_defect_Å": 1.61, "in_the_perfect_film": "O at 1.81, 1.84, 1.89 and 1.89 Å; nearest metal Ga at 3.22 Å", "moved_from_there_Å": 0.13, "in_the_perfect_film_in_r²SCAN": {"C_Q_MHz": 21.5, "η": 0.59}, "C_Q_MHz": {"r²SCAN": -15.0, "LAK": -15.0, "HSE06": -15.7}, "η": {"r²SCAN": 0.84, "LAK": 0.82, "HSE06": 0.78}}], "other_atoms_within_4_Å": {"columns": "the atom (and its neighbours), its distance from the defect in Å, C_Q in MHz in the perfect film in r²SCAN, the same here in r²SCAN, LAK and HSE06, and η here in r²SCAN", "rows": ["In 20 (5 O and 1 H, was 6 O) 2.09 141 211 208 220 0.77", "In 39 (5 O, was 6 O) 2.58 -123 197 194 207 0.93", "O 165 (In2Ga2) 2.66 2.42 2.32 2.24 2.39 0.94", "O 115 (In2Ga) 2.80 5.90 6.43 6.00 6.71 0.13", "O 103 (In2Ga2) 2.80 -3.92 -3.96 -3.84 -4.07 0.67", "O 82 (In3Ga) 2.81 1.53 1.66 1.56 1.76 0.50", "O 92 (InGa2) 2.82 4.56 4.32 4.19 4.43 0.35", "O 95 (In3) 2.90 2.50 4.19 3.91 4.43 0.24", "O 144 (In3Ga) 3.13 2.85 2.90 2.88 2.89 0.76", "In 42 (6 O) 3.16 295 303 300 317 0.27", "O 138 (In2Ga2) 3.22 -2.36 -2.24 -2.18 -2.32 0.50", "Ga 71 (5 O) 3.36 -10.9 -12.4 -12.6 -13.0 0.68", "In 23 (6 O) 3.38 -233 -199 -197 -211 0.85", "O 149 (In2Ga2) 3.39 2.50 2.44 2.33 2.51 0.77", "Ga 66 (5 O) 3.49 -10.5 -9.7 -9.8 -10.1 0.62", "O 162 (InGa2) 3.69 -3.84 -3.76 -3.64 -3.84 0.43", "O 83 (In3Ga) 3.78 -3.49 -3.47 -3.38 -3.52 0.86", "In 6 (6 O) 3.81 232 219 215 230 0.82", "O 106 (In4) 3.81 -2.91 -2.98 -2.79 -3.15 0.34", "O 108 (In3) 3.92 5.94 5.79 5.42 6.07 0.37"]}, "run_times": ["r²SCAN ground state, with core levels and field gradients, in VASP, 2 runs (180 atoms): 670 to 1,064 s each on 16 vCPUs (Intel Xeon).", "LAK ground state, with core levels and field gradients, in VASP (180 atoms): 972 s on 16 vCPUs (AMD EPYC).", "HSE06 ground state, with core levels and field gradients, in VASP (180 atoms): 3,969 s on 16 vCPUs (AMD EPYC)."]}